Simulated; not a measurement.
{"formula": "SrTiO3", "space_group": "R-3c", "property": "point defect", "of": {"defect": "Ti on Sr's site"}, "method": {"name": "DD-RSH-CAM supercell at one k-point, with the atoms held where r²SCAN left them after a search in PBEsol, and corrected for its size", "program": "Our DFT code for the hybrid's energies, with VASP 6.6.1 for the search and the defect's orbitals, our DFT code for the band gap and the permittivities, and pydefect 0.10.1 for the correction", "known_error": "This sort of defect wasn't checked systematically, but donors' levels deeper than 0.1 eV were 0.4 eV from measured ones on average, and anion vacancies' 0.2 eV. Those checks against measurement, and any on this hybrid's levels in the notes, took its energies from VASP, and weren't repeated with our DFT code's, which are used here."}, "notes": ["Charges from +2 to 0 were calculated, in a supercell of 60 atoms whose images lie 9.6 Å apart. There, at one mean-value k-point, away from Γ, VASP relaxed 13 defect structures with PBEsol, and then, with r²SCAN, the best at each charge that the defect held. A relaxation stops, often at its first step in the second functional, once it is predicted to gain under 4 meV more in the first or 8 meV in the second, and that gain is counted. One that runs out of steps may have up to 50 meV left. The size correction (after Kumagai and Oba) uses a static permittivity taken as over 200. In our DFT code's perturbation theory with r²SCAN a polar vibration is imaginary, at 92i cm⁻¹, so the crystal has no static permittivity of its own, and that vibration is taken as real and very soft.", "Where Ti has a partly filled d or f shell, its levels are less sure, since its structures and spins come from semilocal functionals, and a hybrid too can misplace such a shell.", "Each charge's spin was chosen at a k-point that splits degenerate levels, and in PBEsol unless another came close there, so a higher one may be the true one. Only the nearest neighbours are listed, so longer bonds may be left out.", "The remaining notes are on the crystal's structure and ground state.", "The gap in r²SCAN is typically 20 to 30% too narrow, by our tests."], "caution": "Some of these results are doubtful; see the notes after them.", "structure": {"cell": {"a": 5.526, "c": 13.518}, "sites": [["Sr", "6a", 0, 0, 0.25], ["Ti", "6b", 0, 0, 0], ["O", "18e", 0.4815, 0, 0.25]], "relaxed_in": "r²SCAN", "starting_structure": "a calculated one from the Open Quantum Materials Database"}, "values": {"host_band_gap_eV": 4.33, "stable_charges": [2, 1, 0], "further_charges_may_be_stable": true, "transition_levels": [{"charges": "+2/+1", "above_valence_band_eV": 2.84, "below_conduction_band_eV": 1.49}, {"charges": "+1/0", "above_valence_band_eV": null, "below_conduction_band_eV": null}]}, "ground_state": {"method": "r²SCAN", "program": "our DFT code", "energy_above_hull_meV_per_atom": 0, "magnetic_order": "none"}, "notes_on_the_results": {"notes": ["By its imaginary polar vibration the perfect crystal would distort at 0 K, and these numbers are for the undistorted form.", "VASP then ran DD-RSH-CAM on three of the defect's structures and on the perfect cell, with the atoms held. Those are the states that were stable in r²SCAN or might become so, with any other spin that lay lowest in PBEsol but that neither of the two could hold, and the hybrid hasn't tested any other charge. The valence-band top is the perfect cell's highest level, moved by r²SCAN's step from its k-point to the true top, and the gap of 4.3 eV is DD-RSH-CAM's by our DFT code. DD-RSH-CAM's share of exact exchange falls from 100% at short range to 18% at long range, which is the inverse of the crystal's electronic permittivity, and is half way between at 0.3 Å. Where a band edge is made of d levels whose shell isn't full, DD-RSH-CAM's gap can be far too wide: by 1 to 3 eV in the monoxides from MnO to NiO (Liu et al., 2020, J. Phys.: Condens. Matter 32, 015502). In our tests it is 0.7 eV too wide in TiO₂, whose shell is empty, and in LiCoO₂, whose cobalt has no moment, it is 6.5 eV where HSE06 gives 4.2. Our DFT code then ran each of VASP's DD-RSH-CAM supercells again, with its own PAW files, starting from VASP's spins, and sought no other spin. The hybrid's energies and forces, the potentials for its size corrections and the perfect cell's levels are all our DFT code's. VASP's runs give only the shapes and heights of the defect's orbitals, which decide whether a state counts, and the atoms' shares of the spin.", "As the Fermi level rises through the gap, the defect's charge goes from +2 to +1, then 0. (+2/+1) lies 2.84 eV above the valence-band top and 1.49 eV below the conduction-band bottom. (+1/0) isn't settled: at a charge of 0, a further electron may well be held like the one before it, but this method can't show by how much. It isn't known whether the defect can turn negative.", "Counting from the valence-band top, the study from r²SCAN's energies, in HSE06's gap of 3.4 eV, has (+2/+1) at 2.70 eV; (+1/0) not settled. That puts (+2/+1) 0.71 eV below HSE06's conduction-band bottom. That study's energy at a charge of +1 isn't plain r²SCAN's, whose self-interaction tends to spread a carrier. The trapped electron's energy is taken from its orbital, as calculated in the same structure without that carrier. That study's figures are by VASP.", "At a charge of +2, it has 6 O at 1.91 to 2.92 Å, where Sr had 12 O at 2.66 to 2.87 Å (of which 6 O are now 3.01 to 3.66 Å away), and lies 1.0 Å off the site. At a charge of +1, with one unpaired electron and 97% of the atoms' spin on one Ti, it has 6 O at 2.02 to 2.90 Å, where Sr had 12 O at 2.66 to 2.87 Å (of which 6 O are now 2.97 to 3.61 Å away), and lies 0.9 Å off the site.", "At a charge of +2, DD-RSH-CAM leaves a force of 0.8 eV/Å, net of any in the perfect cell, on an atom, so that state might gain up to some tenths of an eV by relaxing. With self-interaction taken out, the study in r²SCAN traps an electron 0.71 eV from the conduction-band bottom, at a charge of +1. Methods can differ by half an eV or more on such a carrier, even on one structure."]}, "run_times": {"this_property": ["Our DFT code, r²SCAN DFPT permittivity and Born charges with their ground state (10 atoms, 5×5×5 k-mesh, further k-points of its own for the field's response): 7 s on 16 vCPUs (AMD EPYC).", "Our DFT code, RPA@r²SCAN dielectric matrix at one q-point with its ground state (10 atoms, 4 k-points, 1,070 empty bands, 150 eV screening cutoff): 10 s on 16 vCPUs (AMD EPYC).", "Our DFT code, DD-RSH-CAM single point (10 atoms, 4×4×4 k-mesh): 10 s on 16 vCPUs (AMD EPYC).", "Our DFT code, r²SCAN single point, 2 runs (10 atoms): 6 s (4×4×4 k-mesh) and 6 s (7×7×7 k-mesh) on 4 vCPUs (AMD EPYC).", "Our DFT code, HSE06 single point (10 atoms, 4×4×4 k-mesh): 10 s on 16 vCPUs (AMD EPYC).", "Our DFT code, r²SCAN single point with band energies (10 atoms, 243 k-points, bands at 4 k-points): 7 s on 4 vCPUs (AMD EPYC).", "Our DFT code, r²SCAN DFPT Γ-point phonons, permittivity and Born charges with their ground state (10 atoms, 5×5×5 k-mesh, further k-points of its own for the field's response): 19 s on 16 vCPUs (AMD EPYC).", "pydefect, finite-size charge corrections, 18 runs: 2 to 4 s each on 4 vCPUs, summing to 42 s.", "Our DFT code, DD-RSH-CAM single point of a supercell, 4 runs (60 atoms, 1 k-point): from 1.7 min to 14 min (spin-polarised) on 4 vCPUs (Intel Xeon), summing to 24 min.", "Its runs, timed or not, include those on the perfect crystal, and the semilocal search for the defect's structures."]}}